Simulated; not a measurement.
{"formula": "Na3Ca2PaSe6", "space_group": "C2/m", "property": "electric field gradients and quadrupole couplings", "method": {"name": "r²SCAN+rVV10", "program": "dft", "known_error": "In our tests on 74 crystals, 83 quadrupole couplings of various elements lay typically 10% from the measured ones, and within 25% four times in five, though small ones can be far off."}, "notes": ["The gradients are for atoms at rest. Vzz is the tensor's principal value of largest size. A coupling is the size of eQVzz/h, for the isotope's tabulated quadrupole moment Q (Stone, IAEA, INDC(NDS)-0833, 2021). A site's number counts its element's sites in the structure's order. The gradients are calculated with harder PAW data than usual, which can change the gradients at elements other than Pa by about a tenth.", "Spin–orbit coupling is left out, which can move the gradients at and beside Pa. In our tests it moved some heavy elements' by next to nothing, and Bi's in Bi₂Se₃ by over half.", "The remaining notes are on the crystal's structure and ground state.", "Few compounds of Pa have been made, so a missing competing phase is likelier than usual.", "The gap in r²SCAN+rVV10 is typically 20 to 30% too narrow, by our tests.", "With spin–orbit coupling a gap in r²SCAN+rVV10 is usually too narrow, so it needn't be nearer the real one than the gap without."], "caution": "Some of these results are doubtful; see the notes after them.", "structure": {"cell": {"a": 7.218, "b": 12.5, "c": 7.239, "beta": 109.48}, "sites": [["Na", "2a", 0, 0, 0], ["Na", "4g", 0, 0.3301, 0], ["Ca", "4h", 0, 0.1665, 0.5], ["Pa", "2d", 0, 0.5, 0.5], ["Se", "4i", 0.2613, 0, 0.7323], ["Se", "8j", 0.2368, 0.3413, 0.7346]], "relaxed_in": "r²SCAN+rVV10", "starting_structure": "a calculated one from the Alexandria database"}, "values": {"sites": {"Na1": {"Vzz_1e21_V_per_m2": 0.54, "asymmetry": 0.51, "isotope": "23Na", "quadrupole_coupling_size_MHz": 1.35, "highest_NQR_line_MHz": 0.705}, "Na2": {"Vzz_1e21_V_per_m2": -0.28, "asymmetry": 0.07, "isotope": "23Na", "quadrupole_coupling_size_MHz": 0.705, "highest_NQR_line_MHz": 0.353}, "Ca": {"Vzz_1e21_V_per_m2": 0.54, "asymmetry": 0.12, "isotope": "43Ca", "quadrupole_coupling_size_MHz": 0.53, "highest_NQR_line_MHz": 0.113}, "Pa": {"Vzz_1e21_V_per_m2": 2.99, "asymmetry": 0.9, "Vzz_axis": "at 66° to its shortest bond (to Se)"}, "Se1": {"Vzz_1e21_V_per_m2": 0.79, "asymmetry": 0.73}, "Se2": {"Vzz_1e21_V_per_m2": -0.68, "asymmetry": 0.12}}}, "ground_state": {"method": "r²SCAN+rVV10", "program": "dft", "energy_above_hull_meV_per_atom": 0, "magnetic_order": "none"}, "notes_on_the_results": {"notes": ["Where the asymmetry is near 1, Vzz's sign and axis say little."]}, "run_times": {"this_property": ["r²SCAN+rVV10 single point with electric field gradients (12 atoms, 5×5×5 k-mesh, 800 eV cutoff): 17 s on 16 vCPUs (AMD EPYC)."]}}